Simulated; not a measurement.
{"material": "amorphous SiO₂/largely crystalline HfO₂ with an oxide layer of Tl, at 3.6×10¹⁴ cations/cm²", "family": "thinner and thicker dipole layers between amorphous silica and largely crystalline hafnia", "design": {"dopant": "Tl", "codopant": null, "share": 50, "cations": 4}, "added_cations_1e14_per_cm2": {"Tl": 3.63}, "method": "Learned potentials made this structure. NEP89 quenched the two films, and PET-MAD relaxed them, and then, with every mass set to 25 u, melted the middle of the stack at 5000 K, held it at 3200 K for 4.5 ps, cooled it to 1400 K in 9 ps and then to 100 K, and relaxed it. r²SCAN at 500 eV (PAW, Γ point, dipole correction) then relaxed it for up to 12 steps, towards 0.12 eV/Å. Atoms tagged 0 stayed where the potentials put them, and those tagged 2 moved as one body. The undoped stacks' and crystalline oxides' values were calculated beforehand in the DFT code, with the same PAW files. A threshold shift is the vacuum step of a blank, which is the same stack with a layer of HfO₂, less this stack's. The blank's layer has as many cations as this one. What HSE06 adds to the blank is taken from a blank with eight. No cell was tested for whether bonds still join the silica to the hafnia.", "check_against_measurements": "At this dose the method failed its check. With La, Al and Y, mean shifts from the blank were 0.165 V off, where predicting no shift gives 0.166, though the three came out in the measured order. From the stack with no layer, which wasn't the check's zero, they were 0.05 V off. The measured values were interpolated or scaled from other doses, and the other elements and quantities are unchecked at this one. No measured shift was compared for Tl.", "limits": "There is no silicon channel, gate metal or fixed charge, and the layer was put at the interface by hand. The potentials have no explicit long-range electrostatics. PET-MAD's energies favour large dipoles more than r²SCAN's do, so it probably exaggerates differences between layers. The slab's free faces can set its gap. The melt's height is fixed by an assumed volume for each oxide, which the added thickness mostly repeats.", "note": "This is one small glass. Its step scatters from glass to glass by 0.6 to 1.2 V, depending on the layer, so only the mean of many is a prediction. A state's shares are as the DFT code divides it among the atoms, and another division would give other shares.", "zero_of_the_shifts": "The blank only adds HfO₂ to HfO₂, which should shift nothing, yet its vacuum step lies 0.21 ± 0.05 V from that of the stack with no layer, for an unknown cause. So the zero of these shifts is unsure by about that much, and those from the blank were mostly more negative than the measured ones.", "threshold_shift_of_all_cells_V": {"mean": -0.675, "standard_error": 0.078, "cells": 127, "mean_from_the_stack_with_no_layer": -0.463}, "r2SCAN": {"vacuum_step_hafnia_less_silica_eV": -1.67, "slab_gap_eV": 2.868, "highest_filled_state_shares": {"Si": 0.03, "O": 0.62, "Hf": 0.04, "Tl": 0.32}, "lowest_empty_state_shares": {"Si": 0.0, "O": 0.4, "Hf": 0.6, "Tl": 0.0}, "threshold_shift_V": 0.738, "largest_force_left_eV_per_angstrom": 0.08, "dopants": {"Tl": {"effective_coordination_number": 3.62, "oxygen_bond_angstrom": 2.631, "share_of_its_oxygens_on_Si": 0.36, "share_of_its_oxygens_on_Hf": 0.79}}, "Si_O_Si_bridges": 46, "oxygens_on_one_Si": 4, "O_O_bonds": 0}, "structure_from_the_learned_potentials": {"cell_angstrom": [10.5, 10.5, 28.0], "elements": "Si O Si O O Si Si O Si O O O O Si O Si O O O O Si O Si O O Si Si Si O O O O Si O O Si O O O Si O O O Si O Si O O O O O O O Si Si O O O O O O O Si Si Si O Si O O Si O O O Hf O O O Hf Hf O Hf O O O O O O O O O O Hf O O O Hf O O O Hf O O O O O Hf O O O Hf O Hf O Hf Hf O Hf O O O O O Hf Hf O Hf Hf O O O Hf O Hf Hf O O Hf O O O Hf O Hf Hf Tl Tl O O Tl Tl", "tags": "000011000110111111111010000111101010110101001101010011001110000000001100122111212212122122211111112122112221221221221211122211112212211221222111111111", "positions_angstrom": [[4.75, 7.036, 8.75], [2.42, 5.132, 6.004], [0.911, 1.338, 6.269], [9.968, 1.146, 5.5], [8.112, 0.572, 12.078], [7.34, 5.64, 9.42], [4.015, 5.354, 6.382], [6.361, 6.863, 8.96], [9.177, 10.267, 5.933], [10.279, 8.223, 9.964], [5.35, 1.078, 11.925], [8.077, 5.046, 8.102], [0.523, 3.635, 14.929], [4.071, 0.676, 10.96], [7.185, 2.971, 12.069], [0.1, 8.335, 11.565], [3.005, 4.38, 10.588], [9.502, 7.449, 12.347], [4.519, 0.677, 9.418], [2.204, 8.774, 9.35], [1.715, 4.631, 9.551], [4.184, 5.686, 7.99], [2.947, 8.39, 10.734], [8.884, 2.545, 8.214], [4.571, 6.675, 5.593], [6.017, 2.934, 6.356], [1.333, 4.062, 6.597], [6.904, 1.486, 11.514], [1.718, 7.901, 11.729], [6.354, 4.652, 10.284], [3.642, 9.68, 11.423], [9.097, 10.41, 7.573], [0.822, 2.412, 13.89], [2.568, 8.235, 5.613], [2.83, 1.687, 11.028], [8.727, 3.839, 7.241], [10.483, 9.861, 12.075], [6.971, 1.315, 9.898], [7.56, 3.459, 6.152], [8.848, 5.963, 11.97], [10.188, 4.301, 6.604], [7.28, 5.645, 12.523], [1.618, 2.688, 5.763], [0.97, 7.788, 8.965], [1.309, 6.192, 9.264], [9.703, 0.734, 11.703], [4.386, 8.223, 7.689], [10.323, 1.888, 12.68], [6.209, 0.022, 7.608], [9.807, 0.916, 10.074], [0.701, 8.116, 7.431], [10.209, 9.089, 5.412], [0.832, 3.572, 10.504], [2.188, 3.144, 11.363], [6.171, 10.5, 5.978], [0.667, 1.459, 7.868], [8.587, 6.054, 10.357], [4.996, 4.156, 12.69], [4.082, 7.323, 10.231], [5.818, 1.536, 5.517], [7.659, 10.104, 5.403], [1.819, 3.884, 8.119], [4.148, 8.184, 6.067], [5.887, 1.155, 8.718], [1.2, 8.951, 6.127], [4.926, 4.071, 5.964], [9.696, 1.158, 8.459], [5.078, 9.391, 5.477], [9.777, 4.881, 12.623], [6.387, 4.408, 11.908], [1.77, 10.483, 6.138], [5.759, 2.565, 7.927], [2.368, 6.066, 16.843], [4.268, 2.525, 22.173], [0.268, 9.529, 20.585], [5.27, 2.92, 17.827], [5.238, 1.44, 15.345], [3.071, 9.493, 18.542], [6.934, 7.775, 21.07], [2.117, 3.005, 12.998], [4.271, 6.024, 22.172], [3.125, 0.776, 22.595], [7.93, 4.248, 18.864], [5.567, 7.774, 22.542], [2.025, 0.822, 18.999], [0.27, 6.027, 20.584], [5.519, 9.528, 20.586], [6.011, 4.231, 15.266], [0.316, 4.275, 22.539], [8.044, 2.525, 20.781], [8.047, 6.026, 20.779], [1.48, 4.193, 16.665], [4.442, 8.067, 18.224], [2.521, 2.336, 16.986], [2.572, 4.257, 18.851], [3.354, 6.218, 18.492], [9.687, 8.041, 18.069], [9.716, 0.429, 17.867], [8.375, 4.276, 22.592], [6.577, 4.361, 17.127], [5.516, 2.527, 20.586], [3.127, 7.776, 22.594], [6.994, 9.606, 17.071], [2.061, 7.762, 19.035], [0.265, 2.524, 20.582], [9.52, 2.524, 22.169], [3.124, 4.276, 22.597], [2.055, 9.721, 16.881], [5.566, 4.274, 22.542], [9.523, 9.525, 22.173], [7.297, 7.772, 19.014], [9.52, 6.024, 22.17], [0.318, 0.777, 22.542], [4.61, 3.204, 14.463], [1.683, 4.276, 21.069], [2.797, 9.526, 20.782], [0.994, 0.961, 16.934], [5.519, 6.025, 20.585], [7.396, 0.86, 18.993], [7.637, 6.183, 16.977], [0.098, 2.776, 17.59], [8.377, 0.778, 22.597], [4.27, 9.526, 22.171], [6.933, 0.776, 21.071], [5.165, 5.705, 17.676], [8.402, 9.489, 18.548], [6.067, 7.611, 17.104], [5.242, 7.878, 15.425], [2.794, 2.526, 20.784], [2.798, 6.025, 20.782], [3.539, 2.367, 18.671], [5.567, 0.777, 22.544], [1.683, 0.775, 21.067], [9.005, 6.202, 18.487], [1.019, 1.154, 14.916], [8.045, 9.526, 20.789], [1.685, 7.776, 21.068], [4.492, 0.505, 18.206], [8.376, 7.773, 22.596], [0.318, 7.777, 22.541], [6.933, 4.276, 21.068], [7.671, 2.448, 16.929], [6.112, 1.055, 17.1], [8.884, 2.366, 18.514], [8.775, 4.59, 14.713], [3.57, 6.416, 14.241], [3.175, 4.109, 15.328], [10.365, 5.357, 17.408], [3.876, 9.769, 14.577], [0.527, 7.674, 15.979]]}, "structure_after_r2SCAN": {"cell_angstrom": [10.5, 10.5, 28.0], "elements": "Si O Si O O Si Si O Si O O O O Si O Si O O O O Si O Si O O Si Si Si O O O O Si O O Si O O O Si O O O Si O Si O O O O O O O Si Si O O O O O O O Si Si Si O Si O O Si O O O Hf O O O Hf Hf O Hf O O O O O O O O O O Hf O O O Hf O O O Hf O O O O O Hf O O O Hf O Hf O Hf Hf O Hf O O O O O Hf Hf O Hf Hf O O O Hf O Hf Hf O O Hf O O O Hf O Hf Hf Tl Tl O O Tl Tl", "tags": "000011000110111111111010000111101010110101001101010011001110000000001100122111212212122122211111112122112221221221221211122211112212211221222111111111", "positions_angstrom": [[4.75, 7.036, 8.75], [2.42, 5.132, 6.004], [0.911, 1.338, 6.269], [9.968, 1.146, 5.5], [8.127, 0.612, 12.088], [7.35, 5.653, 9.402], [4.015, 5.354, 6.382], [6.361, 6.863, 8.96], [9.177, 10.267, 5.933], [10.283, 8.242, 9.959], [5.355, 1.075, 11.905], [8.077, 5.046, 8.102], [0.562, 3.744, 14.786], [4.08, 0.667, 10.942], [7.164, 2.99, 12.072], [0.09, 8.364, 11.558], [3.056, 4.384, 10.518], [9.48, 7.491, 12.336], [4.524, 0.658, 9.404], [2.206, 8.772, 9.346], [1.734, 4.644, 9.535], [4.184, 5.686, 7.99], [2.942, 8.388, 10.728], [8.884, 2.545, 8.214], [4.571, 6.675, 5.593], [6.017, 2.934, 6.356], [1.333, 4.062, 6.597], [6.907, 1.502, 11.509], [1.705, 7.913, 11.721], [6.386, 4.638, 10.244], [3.643, 9.677, 11.408], [9.097, 10.41, 7.573], [0.857, 2.498, 13.788], [2.568, 8.235, 5.613], [2.843, 1.683, 10.996], [8.727, 3.839, 7.241], [10.488, 9.892, 12.07], [6.972, 1.325, 9.896], [7.56, 3.459, 6.152], [8.836, 6.009, 11.933], [10.188, 4.301, 6.604], [7.266, 5.68, 12.476], [1.618, 2.688, 5.763], [0.97, 7.788, 8.965], [1.308, 6.196, 9.264], [9.712, 0.763, 11.686], [4.386, 8.223, 7.689], [10.359, 1.953, 12.595], [6.209, 0.022, 7.608], [9.804, 0.914, 10.063], [0.701, 8.116, 7.431], [10.209, 9.089, 5.412], [0.866, 3.595, 10.503], [2.247, 3.16, 11.305], [6.171, 10.5, 5.978], [0.667, 1.459, 7.868], [8.582, 6.114, 10.327], [4.958, 4.21, 12.562], [4.077, 7.32, 10.229], [5.818, 1.536, 5.517], [7.659, 10.104, 5.403], [1.819, 3.884, 8.119], [4.148, 8.184, 6.067], [5.887, 1.155, 8.718], [1.2, 8.951, 6.127], [4.926, 4.071, 5.964], [9.696, 1.158, 8.459], [5.078, 9.391, 5.477], [9.779, 4.919, 12.541], [6.394, 4.429, 11.862], [1.77, 10.483, 6.138], [5.759, 2.565, 7.927], [2.404, 6.321, 16.64], [4.324, 2.751, 21.956], [0.323, 9.754, 20.368], [5.331, 3.14, 17.625], [5.218, 1.573, 15.189], [3.15, 9.711, 18.359], [6.99, 8.001, 20.853], [2.201, 3.044, 12.941], [4.326, 6.249, 21.955], [3.18, 1.001, 22.378], [7.976, 4.474, 18.643], [5.623, 7.999, 22.326], [2.077, 1.046, 18.794], [0.326, 6.253, 20.368], [5.574, 9.753, 20.369], [5.973, 4.361, 15.068], [0.371, 4.5, 22.322], [8.1, 2.751, 20.564], [8.102, 6.251, 20.562], [1.531, 4.422, 16.484], [4.498, 8.295, 17.965], [2.588, 2.547, 16.778], [2.622, 4.488, 18.624], [3.414, 6.455, 18.255], [9.728, 8.27, 17.834], [9.76, 0.655, 17.704], [8.43, 4.501, 22.376], [6.626, 4.574, 16.885], [5.571, 2.752, 20.369], [3.182, 8.002, 22.377], [7.047, 9.822, 16.854], [2.133, 7.991, 18.834], [0.32, 2.75, 20.365], [9.575, 2.75, 21.952], [3.179, 4.502, 22.38], [2.128, 9.932, 16.712], [5.621, 4.5, 22.325], [9.578, 9.75, 21.956], [7.345, 7.992, 18.799], [9.575, 6.25, 21.953], [0.374, 1.002, 22.325], [4.539, 3.325, 14.339], [1.739, 4.501, 20.852], [2.852, 9.752, 20.566], [1.052, 1.159, 16.812], [5.574, 6.25, 20.368], [7.436, 1.07, 18.792], [7.684, 6.408, 16.73], [0.157, 2.995, 17.431], [8.432, 1.003, 22.38], [4.326, 9.751, 21.954], [6.989, 1.001, 20.854], [5.226, 5.929, 17.443], [8.442, 9.703, 18.338], [6.129, 7.829, 16.857], [5.316, 8.081, 15.179], [2.849, 2.752, 20.567], [2.853, 6.25, 20.566], [3.603, 2.594, 18.456], [5.622, 1.003, 22.327], [1.738, 1.0, 20.85], [9.044, 6.43, 18.231], [1.056, 1.248, 14.802], [8.101, 9.751, 20.572], [1.74, 8.001, 20.851], [4.554, 0.735, 18.042], [8.432, 7.998, 22.379], [0.373, 8.002, 22.324], [6.988, 4.501, 20.851], [7.715, 2.627, 16.726], [6.16, 1.254, 16.903], [8.924, 2.581, 18.307], [8.806, 4.606, 14.622], [3.718, 6.569, 13.926], [3.173, 4.373, 15.155], [10.392, 5.583, 17.152], [3.827, 9.932, 14.412], [0.607, 7.93, 15.722]]}, "run_times": ["melt and quench of 2 cells with the learned potential PET-MAD, 64 runs (150 atoms): 1,851 to 4,333 s each on 4 vCPUs (AMD EPYC, Intel Xeon).", "r²SCAN relaxation, 127 runs (150 atoms): 107 to 1,980 s each on 16 vCPUs (AMD EPYC, Intel Xeon).", "HSE06 single point, 4 runs (150 atoms): 478 to 861 s each on 16 vCPUs (AMD EPYC, Intel Xeon)."]}